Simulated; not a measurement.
{"material": "amorphous SrO on Ge", "family": "amorphous insulators on silicon, germanium and other cubic channels", "design": {"channel": "Ge", "host": "Sr", "guest": null, "share": 0.2, "nitrogen": 0}, "what": "one periodic stack of partly crystallised SrO and Ge(001), with two interfaces", "formula": "Sr61Ge88O77", "method": "A stack is periodic, with two abrupt interfaces on Ge(001), and has no native oxide, interlayer, hydrogen or fixed charge. The insulator has just enough extra anions to take the electrons of the faces' cut bonds. The insulator was melted and quenched between the faces by the learned potential PET-MAD, with every mass set to 25 u, under restraints that keep the channel whole, its back bonds free of anions, the anions apart and the film unpolarised. Then r²SCAN relaxed it for up to about eight steps at one k-point, with the channel's inner planes held, and lined up the two sides by the potentials at their atoms. The insulator's edges are medians over 6 cells of the glass alone, which PET-MAD quenched and r²SCAN relaxed. They are from PBE0 with 1/ε∞ of exact exchange, in one snapshot of PET-MAD's zero-point and 300 K vibrations. The channel's edges are HSE06's at r²SCAN's lattice, with the valence edge raised as spin–orbit coupling raises r²SCAN's. The code is our DFT code, but for the channel's lattice and spin–orbit shift and the glass's ε∞, which are VASP's.", "check_against_measurements": {"summary": "This method failed its check, against internal photoemission from one group on 12 channels and photoemission from seven groups on silicon. Between channels, a change in the insulator's conduction edge over the channel's valence edge was 0.68 eV off (root mean square), where 0.5 was allowed and predicting no change gives 0.70. A change of insulator was 0.69 eV off for electrons, against 0.64, and 0.87 for holes, against 0.92. Without silica, both were about twice as far off as predicting no change. Against internal photoemission, the conduction edges of insulators other than silica lay 0.5 eV too low on silicon, on average, and 0.5 eV too high on germanium. Barriers for holes were 0.7 eV too high on average, and Al₂O₃'s and HfO₂'s on silicon 0.9 to 2.3 eV too high. Nine of the alloy channels weren't compared, SiGe among them. The channel's gap, which the barrier for electrons subtracts, is unchecked, as are the density, the permittivity and the bonds.", "properties": {}}, "caveats": ["The potential feels no long-range field, and it sets where the ions near the interface end up, and so the interface's dipole. Melting eight pairs again in r²SCAN moved their mean barriers by up to 0.7 eV, and the standard errors leave that out.", "A stack has a gap if r²SCAN gives it over 0.3 eV at its one k-point. The others are averaged in, and the mean is unsound if they are the majority.", "By our own rule, a cell is partly crystallised if its cations' strongest Bragg peak is over half a perfect crystal's. Glassy ones have 0.15 to 0.4 of it, and some lie between.", "The hybrid's gaps of these glasses can miss those of real films by about 2 eV either way. Silica's is 9.9 eV against a measured 8.9 (Afanas'ev and Stesmans, 2000)."], "this_stack": {"electron_barrier_ev": 1.754, "hole_barrier_ev": 1.753, "r2scan_gap_at_one_k_point_ev": 0.835}, "mean_of_all_stacks": {"electron_barrier_ev": 1.593, "hole_barrier_ev": 1.914, "percent_with_a_gap": 100.0}, "partly_crystallised": true, "strongest_bragg_peak_of_the_cations": 0.532, "mean_atom_of_the_channel_faces": {"bonds_to_insulator_anions": 2.0, "bonds_to_insulator_cations": 0.0, "bonds_along_the_face": 0.0, "share_with_under_four_bonds": 0.0}, "largest_force_left_ev_angstrom": 0.199, "quench_ps": 13.8, "structure_from_learned_potential": {"lattice_angstrom": [[11.361, 0.0, 0.0], [0.0, 11.361, 0.0], [0.0, 0.0, 40.887]], "sites_fractional": [["Ge", 0.9883, 0.9894, 0.3556], ["Ge", 0.2755, 0.2613, 0.3431], ["Ge", 0.9791, 0.4902, 0.3418], ["Ge", 0.2704, 0.7524, 0.3489], ["Ge", 0.4797, 0.978, 0.3564], ["Ge", 0.7735, 0.2684, 0.3482], ["Ge", 0.5022, 0.4712, 0.3459], ["Ge", 0.7637, 0.7893, 0.3504], ["Ge", 0.1298, 0.3763, 0.3106], ["Ge", 0.3829, 0.1113, 0.3145], ["Ge", 0.1232, 0.8728, 0.3181], ["Ge", 0.3864, 0.6216, 0.3129], ["Ge", 0.6346, 0.3653, 0.3108], ["Ge", 0.8848, 0.1233, 0.3157], ["Ge", 0.6227, 0.8886, 0.3154], ["Ge", 0.8637, 0.637, 0.3128], ["Ge", 0.0013, 0.2485, 0.2784], ["Ge", 0.2465, 0.9955, 0.2801], ["Ge", 0.0014, 0.7522, 0.2796], ["Ge", 0.2542, 0.5051, 0.2776], ["Ge", 0.5003, 0.2438, 0.2784], ["Ge", 0.7521, 0.0061, 0.2797], ["Ge", 0.5058, 0.7538, 0.2792], ["Ge", 0.749, 0.5031, 0.2777], ["Ge", 0.125, 0.125, 0.2431], ["Ge", 0.375, 0.375, 0.2431], ["Ge", 0.125, 0.625, 0.2431], ["Ge", 0.375, 0.875, 0.2431], ["Ge", 0.625, 0.125, 0.2431], ["Ge", 0.875, 0.375, 0.2431], ["Ge", 0.625, 0.625, 0.2431], ["Ge", 0.875, 0.875, 0.2431], ["Ge", 0.0, 0.0, 0.2084], ["Ge", 0.25, 0.25, 0.2084], ["Ge", 0.0, 0.5, 0.2084], ["Ge", 0.25, 0.75, 0.2084], ["Ge", 0.5, 0.0, 0.2084], ["Ge", 0.75, 0.25, 0.2084], ["Ge", 0.5, 0.5, 0.2084], ["Ge", 0.75, 0.75, 0.2084], ["Ge", 0.125, 0.375, 0.1737], ["Ge", 0.375, 0.125, 0.1737], ["Ge", 0.125, 0.875, 0.1737], ["Ge", 0.375, 0.625, 0.1737], ["Ge", 0.625, 0.375, 0.1737], ["Ge", 0.875, 0.125, 0.1737], ["Ge", 0.625, 0.875, 0.1737], ["Ge", 0.875, 0.625, 0.1737], ["Ge", 0.0, 0.25, 0.1389], ["Ge", 0.25, 0.0, 0.1389], ["Ge", 0.0, 0.75, 0.1389], ["Ge", 0.25, 0.5, 0.1389], ["Ge", 0.5, 0.25, 0.1389], ["Ge", 0.75, 0.0, 0.1389], ["Ge", 0.5, 0.75, 0.1389], ["Ge", 0.75, 0.5, 0.1389], ["Ge", 0.125, 0.125, 0.1042], ["Ge", 0.375, 0.375, 0.1042], ["Ge", 0.125, 0.625, 0.1042], ["Ge", 0.375, 0.875, 0.1042], ["Ge", 0.625, 0.125, 0.1042], ["Ge", 0.875, 0.375, 0.1042], ["Ge", 0.625, 0.625, 0.1042], ["Ge", 0.875, 0.875, 0.1042], ["Ge", 0.9917, 0.0075, 0.0677], ["Ge", 0.2517, 0.2531, 0.0693], ["Ge", 0.0, 0.4969, 0.0684], ["Ge", 0.2453, 0.7583, 0.0691], ["Ge", 0.5031, 0.9987, 0.0694], ["Ge", 0.7523, 0.251, 0.0662], ["Ge", 0.4937, 0.5038, 0.0686], ["Ge", 0.7554, 0.7467, 0.0702], ["Ge", 0.1327, 0.3783, 0.0329], ["Ge", 0.3804, 0.1292, 0.0362], ["Ge", 0.1145, 0.8809, 0.0341], ["Ge", 0.3801, 0.6452, 0.0345], ["Ge", 0.6147, 0.3749, 0.0337], ["Ge", 0.8796, 0.13, 0.0269], ["Ge", 0.6477, 0.8864, 0.0369], ["Ge", 0.8676, 0.6171, 0.0343], ["Ge", 0.039, 0.2355, 0.9935], ["Ge", 0.244, 0.0147, 0.0038], ["Ge", 0.9936, 0.7435, 0.0003], ["Ge", 0.2318, 0.543, 0.0017], ["Ge", 0.5175, 0.2289, 0.9984], ["Ge", 0.7374, 0.0116, 0.9921], ["Ge", 0.5401, 0.7529, 0.0032], ["Ge", 0.7157, 0.5126, 0.9985], ["O", 0.7562, 0.4499, 0.9612], ["Sr", 0.7585, 0.1322, 0.6805], ["Sr", 0.6199, 0.3536, 0.7314], ["Sr", 0.3474, 0.7299, 0.9446], ["O", 0.1307, 0.6635, 0.7519], ["Sr", 0.5933, 0.9053, 0.4514], ["Sr", 0.5861, 0.407, 0.5593], ["O", 0.1005, 0.3572, 0.7704], ["O", 0.055, 0.7889, 0.8442], ["Sr", 0.7523, 0.2055, 0.5065], ["Sr", 0.9457, 0.4348, 0.4781], ["Sr", 0.5703, 0.9005, 0.8511], ["O", 0.586, 0.134, 0.8884], ["Sr", 0.8362, 0.1052, 0.4244], ["O", 0.7633, 0.5318, 0.7377], ["Sr", 0.2171, 0.4691, 0.3883], ["Sr", 0.9719, 0.7897, 0.8989], ["O", 0.2369, 0.1636, 0.4697], ["O", 0.0369, 0.3105, 0.9556], ["O", 0.2811, 0.5968, 0.8384], ["O", 0.7653, 0.2883, 0.7827], ["O", 0.2173, 0.2423, 0.3816], ["O", 0.5228, 0.8277, 0.9662], ["O", 0.7545, 0.3349, 0.687], ["O", 0.429, 0.3627, 0.6939], ["O", 0.6906, 0.7393, 0.3852], ["Sr", 0.8424, 0.5032, 0.8582], ["Sr", 0.4269, 0.1438, 0.5056], ["O", 0.6715, 0.0955, 0.4583], ["O", 0.753, 0.3851, 0.6021], ["Sr", 0.2702, 0.3181, 0.9501], ["Sr", 0.0486, 0.2552, 0.8888], ["O", 0.8372, 0.2676, 0.8738], ["O", 0.0993, 0.4006, 0.5202], ["O", 0.7215, 0.2269, 0.3866], ["O", 0.2079, 0.7847, 0.4606], ["O", 0.9252, 0.7554, 0.9625], ["Sr", 0.4936, 0.0259, 0.9359], ["Sr", 0.289, 0.3978, 0.4812], ["O", 0.5969, 0.1087, 0.7251], ["O", 0.4264, 0.9457, 0.4814], ["Sr", 0.3689, 0.7379, 0.4937], ["O", 0.8783, 0.5891, 0.4459], ["O", 0.3789, 0.8577, 0.3644], ["Sr", 0.3639, 0.1879, 0.8685], ["O", 0.7444, 0.9679, 0.9511], ["Sr", 0.0911, 0.1783, 0.5986], ["O", 0.5884, 0.1948, 0.5513], ["O", 0.9362, 0.1461, 0.7264], ["O", 0.9297, 0.1685, 0.6404], ["O", 0.25, 0.3454, 0.895], ["O", 0.3864, 0.3692, 0.3573], ["Sr", 0.1567, 0.545, 0.8874], ["O", 0.5898, 0.1634, 0.6397], ["O", 0.4151, 0.5195, 0.5197], ["O", 0.4884, 0.3216, 0.4683], ["Sr", 0.588, 0.5045, 0.4818], ["Sr", 0.0744, 0.6167, 0.8105], ["Sr", 0.6314, 0.2495, 0.8308], ["O", 0.3113, 0.9462, 0.9708], ["O", 0.9476, 0.5809, 0.9024], ["O", 0.6193, 0.116, 0.9862], ["O", 0.1549, 0.1277, 0.9815], ["Sr", 0.1002, 0.1422, 0.7663], ["O", 0.2761, 0.9235, 0.7994], ["O", 0.2577, 0.1753, 0.6424], ["Sr", 0.1074, 0.9959, 0.8377], ["Sr", 0.1038, 0.2289, 0.4289], ["O", 0.8715, 0.8882, 0.3679], ["Sr", 0.803, 0.0587, 0.8951], ["O", 0.0828, 0.3844, 0.6891], ["Sr", 0.0728, 0.6634, 0.4316], ["Sr", 0.8586, 0.8467, 0.8193], ["Sr", 0.7818, 0.082, 0.7666], ["Sr", 0.5911, 0.3744, 0.646], ["O", 0.9212, 0.1935, 0.5546], ["O", 0.4251, 0.3855, 0.6039], ["Sr", 0.9432, 0.2712, 0.8184], ["Sr", 0.918, 0.3819, 0.646], ["Sr", 0.2634, 0.3837, 0.6463], ["O", 0.762, 0.858, 0.8766], ["O", 0.7554, 0.4181, 0.5162], ["O", 0.6328, 0.4381, 0.8661], ["O", 0.2589, 0.6762, 0.3862], ["Sr", 0.4201, 0.1493, 0.6878], ["O", 0.4147, 0.8015, 0.7394], ["O", 0.2512, 0.0838, 0.7275], ["O", 0.628, 0.6355, 0.9848], ["O", 0.8728, 0.3869, 0.3599], ["O", 0.9332, 0.2201, 0.4656], ["O", 0.0235, 0.0489, 0.3936], ["O", 0.5588, 0.5054, 0.3845], ["Sr", 0.2868, 0.8104, 0.8639], ["O", 0.3281, 0.0008, 0.8923], ["O", 0.0208, 0.5591, 0.378], ["Sr", 0.6819, 0.6284, 0.7836], ["Sr", 0.5422, 0.2162, 0.4213], ["O", 0.266, 0.1986, 0.5534], ["Sr", 0.7544, 0.1726, 0.5948], ["O", 0.8661, 0.6343, 0.8069], ["Sr", 0.0911, 0.1879, 0.5148], ["O", 0.5057, 0.0104, 0.3977], ["O", 0.4833, 0.7471, 0.8973], ["Sr", 0.2031, 0.4642, 0.7298], ["O", 0.2845, 0.5211, 0.9616], ["Sr", 0.2558, 0.4166, 0.5617], ["Sr", 0.483, 0.6953, 0.4009], ["O", 0.0127, 0.0355, 0.8934], ["Sr", 0.3536, 0.7244, 0.79], ["O", 0.4233, 0.2621, 0.8147], ["Sr", 0.2347, 0.3746, 0.8201], ["O", 0.773, 0.8246, 0.7615], ["Sr", 0.7856, 0.5488, 0.3988], ["O", 0.1455, 0.4473, 0.4406], ["O", 0.9454, 0.0485, 0.8034], ["O", 0.0917, 0.3893, 0.604], ["Sr", 0.6655, 0.3223, 0.9126], ["O", 0.0434, 0.4386, 0.846], ["Sr", 0.2712, 0.9682, 0.4431], ["Sr", 0.6815, 0.7636, 0.9293], ["O", 0.1068, 0.6326, 0.9905], ["Sr", 0.9212, 0.4055, 0.5601], ["Sr", 0.5862, 0.904, 0.749], ["Sr", 0.4234, 0.1737, 0.5968], ["Sr", 0.2288, 0.8738, 0.7388], ["Sr", 0.9035, 0.3627, 0.7343], ["O", 0.5973, 0.0233, 0.8025], ["O", 0.1521, 0.1956, 0.8353], ["Sr", 0.09, 0.1633, 0.684], ["Sr", 0.1652, 0.9762, 0.928], ["O", 0.5246, 0.6938, 0.4564], ["O", 0.5335, 0.7219, 0.8182], ["Sr", 0.4861, 0.5815, 0.8605], ["Sr", 0.9068, 0.6822, 0.7423], ["Sr", 0.4096, 0.0926, 0.7813], ["O", 0.1832, 0.7659, 0.9115], ["O", 0.4679, 0.2538, 0.9583], ["Sr", 0.9554, 0.5185, 0.9545]]}, "structure_after_r2scan": {"lattice_angstrom": [[11.361, 0.0, 0.0], [0.0, 11.361, 0.0], [0.0, 0.0, 40.887]], "sites_fractional": [["Ge", 0.9819, 0.9825, 0.3551], ["Ge", 0.2665, 0.2609, 0.3434], ["Ge", 0.9792, 0.488, 0.3414], ["Ge", 0.272, 0.7526, 0.3478], ["Ge", 0.4808, 0.9765, 0.3528], ["Ge", 0.7703, 0.2655, 0.3475], ["Ge", 0.4948, 0.4658, 0.3453], ["Ge", 0.7612, 0.7792, 0.3479], ["Ge", 0.1279, 0.3756, 0.3101], ["Ge", 0.3767, 0.1129, 0.3143], ["Ge", 0.1222, 0.8711, 0.3181], ["Ge", 0.3851, 0.6204, 0.3124], ["Ge", 0.6311, 0.3637, 0.3105], ["Ge", 0.8824, 0.1201, 0.3156], ["Ge", 0.6236, 0.8845, 0.3136], ["Ge", 0.866, 0.6321, 0.3117], ["Ge", 0.9994, 0.247, 0.2781], ["Ge", 0.2448, 0.9948, 0.2796], ["Ge", 0.0013, 0.7515, 0.2789], ["Ge", 0.2529, 0.5033, 0.2772], ["Ge", 0.4974, 0.2426, 0.2779], ["Ge", 0.7517, 0.0048, 0.2786], ["Ge", 0.5046, 0.7521, 0.2782], ["Ge", 0.7473, 0.5009, 0.2772], ["Ge", 0.125, 0.125, 0.2431], ["Ge", 0.375, 0.375, 0.2431], ["Ge", 0.125, 0.625, 0.2431], ["Ge", 0.375, 0.875, 0.2431], ["Ge", 0.625, 0.125, 0.2431], ["Ge", 0.875, 0.375, 0.2431], ["Ge", 0.625, 0.625, 0.2431], ["Ge", 0.875, 0.875, 0.2431], ["Ge", 0.0, 0.0, 0.2084], ["Ge", 0.25, 0.25, 0.2084], ["Ge", 0.0, 0.5, 0.2084], ["Ge", 0.25, 0.75, 0.2084], ["Ge", 0.5, 0.0, 0.2084], ["Ge", 0.75, 0.25, 0.2084], ["Ge", 0.5, 0.5, 0.2084], ["Ge", 0.75, 0.75, 0.2084], ["Ge", 0.125, 0.375, 0.1737], ["Ge", 0.375, 0.125, 0.1737], ["Ge", 0.125, 0.875, 0.1737], ["Ge", 0.375, 0.625, 0.1737], ["Ge", 0.625, 0.375, 0.1737], ["Ge", 0.875, 0.125, 0.1737], ["Ge", 0.625, 0.875, 0.1737], ["Ge", 0.875, 0.625, 0.1737], ["Ge", 0.0, 0.25, 0.1389], ["Ge", 0.25, 0.0, 0.1389], ["Ge", 0.0, 0.75, 0.1389], ["Ge", 0.25, 0.5, 0.1389], ["Ge", 0.5, 0.25, 0.1389], ["Ge", 0.75, 0.0, 0.1389], ["Ge", 0.5, 0.75, 0.1389], ["Ge", 0.75, 0.5, 0.1389], ["Ge", 0.125, 0.125, 0.1042], ["Ge", 0.375, 0.375, 0.1042], ["Ge", 0.125, 0.625, 0.1042], ["Ge", 0.375, 0.875, 0.1042], ["Ge", 0.625, 0.125, 0.1042], ["Ge", 0.875, 0.375, 0.1042], ["Ge", 0.625, 0.625, 0.1042], ["Ge", 0.875, 0.875, 0.1042], ["Ge", 0.9923, 0.0046, 0.0685], ["Ge", 0.252, 0.2512, 0.0696], ["Ge", 0.9974, 0.4993, 0.0681], ["Ge", 0.2501, 0.753, 0.0701], ["Ge", 0.5023, 0.9985, 0.0697], ["Ge", 0.7526, 0.2474, 0.0666], ["Ge", 0.4955, 0.5003, 0.0691], ["Ge", 0.7544, 0.7475, 0.0695], ["Ge", 0.1264, 0.372, 0.0339], ["Ge", 0.3786, 0.1256, 0.0358], ["Ge", 0.1199, 0.8764, 0.0373], ["Ge", 0.3768, 0.6347, 0.0344], ["Ge", 0.6146, 0.3699, 0.0342], ["Ge", 0.8724, 0.1189, 0.0269], ["Ge", 0.6362, 0.8791, 0.0359], ["Ge", 0.8686, 0.6215, 0.0321], ["Ge", 0.0315, 0.2268, 0.9956], ["Ge", 0.2391, 0.0094, 0.0049], ["Ge", 0.0102, 0.7469, 0.0005], ["Ge", 0.2291, 0.529, 0.0024], ["Ge", 0.5153, 0.2248, 0.9978], ["Ge", 0.7248, 0.0004, 0.9914], ["Ge", 0.5295, 0.7437, 0.0022], ["Ge", 0.7129, 0.5085, 0.999], ["O", 0.7517, 0.4426, 0.9623], ["Sr", 0.7225, 0.1021, 0.6802], ["Sr", 0.5817, 0.3211, 0.7311], ["Sr", 0.3223, 0.7123, 0.9445], ["O", 0.0943, 0.6373, 0.7513], ["Sr", 0.5565, 0.9046, 0.4503], ["Sr", 0.5499, 0.3905, 0.5593], ["O", 0.065, 0.3278, 0.7704], ["O", 0.0254, 0.7666, 0.8439], ["Sr", 0.7185, 0.1909, 0.5064], ["Sr", 0.9079, 0.4213, 0.4791], ["Sr", 0.5435, 0.8724, 0.8498], ["O", 0.558, 0.114, 0.8886], ["Sr", 0.8127, 0.0912, 0.4234], ["O", 0.7324, 0.5037, 0.7385], ["Sr", 0.214, 0.4703, 0.3905], ["Sr", 0.9477, 0.7699, 0.8984], ["O", 0.1997, 0.1558, 0.4692], ["O", 0.0242, 0.2963, 0.957], ["O", 0.2513, 0.572, 0.8373], ["O", 0.7316, 0.2632, 0.7826], ["O", 0.206, 0.2445, 0.3818], ["O", 0.5007, 0.8103, 0.9648], ["O", 0.7172, 0.3042, 0.6868], ["O", 0.3951, 0.3285, 0.6925], ["O", 0.6868, 0.7234, 0.3816], ["Sr", 0.8181, 0.4788, 0.8614], ["Sr", 0.3904, 0.1345, 0.5041], ["O", 0.645, 0.0893, 0.457], ["O", 0.7168, 0.3618, 0.6019], ["Sr", 0.2579, 0.2995, 0.9498], ["Sr", 0.0253, 0.2315, 0.8893], ["O", 0.812, 0.244, 0.8746], ["O", 0.0618, 0.3844, 0.5206], ["O", 0.7183, 0.234, 0.3867], ["O", 0.1642, 0.7763, 0.464], ["O", 0.9688, 0.801, 0.9629], ["Sr", 0.466, 0.0086, 0.9353], ["Sr", 0.2556, 0.3841, 0.4827], ["O", 0.5589, 0.0782, 0.7258], ["O", 0.388, 0.9382, 0.4794], ["Sr", 0.336, 0.7269, 0.4923], ["O", 0.8508, 0.5721, 0.4446], ["O", 0.3821, 0.8565, 0.3627], ["Sr", 0.3293, 0.1599, 0.8673], ["O", 0.7282, 0.9469, 0.9516], ["Sr", 0.0552, 0.1552, 0.5972], ["O", 0.5522, 0.1792, 0.55], ["O", 0.8999, 0.1172, 0.725], ["O", 0.8922, 0.1415, 0.6388], ["O", 0.2283, 0.325, 0.8949], ["O", 0.3788, 0.3666, 0.3573], ["Sr", 0.1324, 0.5232, 0.8864], ["O", 0.5536, 0.1368, 0.6385], ["O", 0.3835, 0.5075, 0.5195], ["O", 0.4546, 0.3137, 0.4662], ["Sr", 0.5535, 0.4946, 0.4815], ["Sr", 0.0435, 0.5938, 0.8105], ["Sr", 0.6021, 0.2239, 0.8317], ["O", 0.2942, 0.9385, 0.9707], ["O", 0.9225, 0.5636, 0.9056], ["O", 0.6161, 0.1134, 0.9846], ["O", 0.145, 0.1206, 0.984], ["Sr", 0.0649, 0.1131, 0.7644], ["O", 0.251, 0.8995, 0.8002], ["O", 0.2203, 0.1489, 0.6402], ["Sr", 0.0762, 0.9738, 0.8378], ["Sr", 0.0771, 0.2307, 0.4269], ["O", 0.8653, 0.8805, 0.3658], ["Sr", 0.7774, 0.0361, 0.8951], ["O", 0.0468, 0.353, 0.6886], ["Sr", 0.0422, 0.6487, 0.4334], ["Sr", 0.8286, 0.8199, 0.819], ["Sr", 0.7494, 0.0547, 0.767], ["Sr", 0.5541, 0.3477, 0.6464], ["O", 0.8827, 0.176, 0.5532], ["O", 0.3883, 0.3618, 0.6034], ["Sr", 0.9136, 0.2494, 0.8182], ["Sr", 0.8817, 0.3535, 0.6463], ["Sr", 0.2285, 0.3554, 0.6471], ["O", 0.7338, 0.8349, 0.8764], ["O", 0.7214, 0.4033, 0.5158], ["O", 0.6069, 0.4169, 0.8665], ["O", 0.2573, 0.6781, 0.3851], ["Sr", 0.3847, 0.1158, 0.6868], ["O", 0.3827, 0.7721, 0.7394], ["O", 0.2097, 0.0502, 0.7245], ["O", 0.624, 0.6302, 0.9848], ["O", 0.8736, 0.3817, 0.3575], ["O", 0.9062, 0.2094, 0.464], ["O", 0.0122, 0.04, 0.3938], ["O", 0.5494, 0.4956, 0.3845], ["Sr", 0.2594, 0.7925, 0.8639], ["O", 0.297, 0.9773, 0.895], ["O", 0.0177, 0.5536, 0.3782], ["Sr", 0.6533, 0.5765, 0.7877], ["Sr", 0.5269, 0.2177, 0.4192], ["O", 0.2315, 0.1847, 0.5515], ["Sr", 0.7173, 0.15, 0.5941], ["O", 0.8354, 0.6058, 0.8092], ["Sr", 0.0536, 0.1729, 0.5131], ["O", 0.5172, 0.0156, 0.3926], ["O", 0.457, 0.7239, 0.8964], ["Sr", 0.162, 0.4401, 0.7297], ["O", 0.2801, 0.5008, 0.9628], ["Sr", 0.2182, 0.3984, 0.5625], ["Sr", 0.4801, 0.6887, 0.3988], ["O", 0.988, 0.0115, 0.8938], ["Sr", 0.3269, 0.6976, 0.7904], ["O", 0.3956, 0.2384, 0.8137], ["Sr", 0.2043, 0.3496, 0.8191], ["O", 0.7506, 0.8064, 0.7621], ["Sr", 0.7709, 0.5305, 0.3961], ["O", 0.1251, 0.443, 0.4407], ["O", 0.9154, 0.0281, 0.8036], ["O", 0.0546, 0.3646, 0.6039], ["Sr", 0.6393, 0.3002, 0.9133], ["O", 0.0158, 0.4156, 0.8469], ["Sr", 0.2202, 0.9581, 0.4448], ["Sr", 0.6469, 0.7373, 0.9253], ["O", 0.1118, 0.6272, 0.9896], ["Sr", 0.8851, 0.3864, 0.5608], ["Sr", 0.5579, 0.8684, 0.7495], ["Sr", 0.3877, 0.1516, 0.5951], ["Sr", 0.1965, 0.8428, 0.7391], ["Sr", 0.8668, 0.3335, 0.7338], ["O", 0.5683, 0.9968, 0.8026], ["O", 0.1247, 0.1728, 0.837], ["Sr", 0.0545, 0.1316, 0.6826], ["Sr", 0.1273, 0.9442, 0.9322], ["O", 0.4952, 0.6884, 0.4552], ["O", 0.5073, 0.6916, 0.8181], ["Sr", 0.4534, 0.5536, 0.8607], ["Sr", 0.8713, 0.6565, 0.7428], ["Sr", 0.3849, 0.0669, 0.7801], ["O", 0.1601, 0.7352, 0.9102], ["O", 0.4617, 0.2517, 0.9584], ["Sr", 0.9529, 0.5021, 0.957]]}, "definitions": "The barrier for holes is the channel's valence edge less the insulator's, and that for electrons is the insulator's conduction edge less the channel's. By our own rule, the glass's valence edge passes over one filled level for every 20 anions, which in oxides usually puts it 0.2 to 0.7 eV under the highest, and with nitrogen can put it further. Its conduction edge passes over up to as many empty levels that are spread over fewer than ten atoms.", "run_times": ["r²SCAN and HSE06 on the channel's crystal in our DFT code (8 atoms): 44 s on 16 vCPUs (Intel Xeon).", "melt, quench and vibrations of the glass with PET-MAD, 6 runs (100 atoms): 852 to 1,405 s each on 4 vCPUs (AMD EPYC, Intel Xeon).", "r²SCAN relaxation of the glass in our DFT code, 6 runs (100 atoms): 129 to 1,080 s each on 16 vCPUs (AMD EPYC, Intel Xeon).", "levels of the glass in our DFT code, once with HSE06 and twice with dielectric-dependent PBE0, 6 runs (100 atoms): 289 to 394 s each on 16 vCPUs (AMD EPYC, Intel Xeon).", "melt and quench of the insulator on the channel with PET-MAD, 10 runs (226 atoms): 949 to 1,374 s each on 16 vCPUs (AMD EPYC).", "r²SCAN relaxation of the stack in our DFT code, 10 runs (226 atoms): 294 to 856 s each on 16 vCPUs (AMD EPYC, Intel Xeon)."]}